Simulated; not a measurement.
{"formula": "CoInSn", "space_group": "Fddd", "property": "band gap", "method": {"name": "HSE06, without phonons or spin–orbit coupling", "program": "dft", "known_error": "In our tests HSE06 closed several narrow gaps, of up to 0.3 eV, and an optical one of 0.75 eV. A zero can also be false where the real crystal has a lower symmetry."}, "notes": ["The remaining notes are on the crystal's structure and ground state.", "r²SCAN puts the magnetic metals Cr, Fe and Co too low in energy beside many of their compounds, so one that has been made can seem unstable, most of all where that element is among its competing phases. r²SCAN puts grey tin, the reference for Sn, about 0.1 eV per atom too far below white tin, the metal (against the real difference in Mehl et al., arXiv:2010.07168). So a metal's formation energy can be about 0.1 eV too high for each Sn atom, as our fit to measured intermetallics also finds, with a wide scatter. That changes its energy above the hull only where elemental Sn is a competing phase."], "caution": "The crystal's structure or ground state is in some doubt; see the notes after the results.", "values": {"band_gap_eV": 0.0}, "structure": {"origin_choice": 2, "cell": {"a": 5.164, "b": 9.57, "c": 17.765}, "sites": [["Co", "16g", 0.125, 0.125, 0.2527], ["In", "16f", 0.125, 0.2836, 0.125], ["Sn", "16g", 0.125, 0.125, 0.54]], "relaxed_in": "r²SCAN", "starting_structure": "a calculated one from the Alexandria database"}, "ground_state": {"method": "r²SCAN", "program": "dft", "energy_above_hull_meV_per_atom": 92, "band_gap_eV": 0.0, "band_gap_with_spin_orbit_eV": 0.0, "magnetic_order": "antiferromagnetic"}, "notes_on_the_results": {"notes": ["The remaining notes are on the crystal's structure and ground state.", "DFT often gives a metal weak moments that the real one lacks, so this one's may not be real."]}, "run_times": {"this_property": ["HSE06 single point with band energies (12 atoms, 81 k-points, bands at 9 k-points, spin-polarised): 20 min on 16 vCPUs (AMD EPYC).", "HSE06 single point (12 atoms, 81 k-points, spin-polarised): 5.8 min on 16 vCPUs (AMD EPYC).", "Together these used 7.0 vCPU-hours."]}}